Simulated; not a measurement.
{"formula": "Mn3O4", "space_group": "I4_1/amd", "property": "effective masses", "method": {"name": "r²SCAN+U without spin–orbit coupling or phonons, as the bare bands' conductivity masses, averaged over each edge's carriers at 300 K", "program": "The DFT code and BoltzTraP2 26.3.1"}, "notes": ["A carrier's mass is the harmonic mean over directions.", "The distance to the next band is the least at one k-point, among the states within 0.1 eV of the edge.", "The masses are averaged over magnetic domains.", "The moments are held in their order, which a real crystal may have lost at 300 K. Another order, even of nearly the same energy, can halve or double a heavy mass.", "These masses can depend strongly on the U, and with the same U two codes differed by a quarter in one of our tests. Real carriers in such a crystal may hop as small polarons, which are left out.", "Coordinates of k are in the reciprocal axes of the conventional cell.", "The remaining notes are on the crystal's structure and ground state.", "In our tests on oxides, the gap in r²SCAN with a U missed measured ones by 0.5 eV on average, and was about as often too wide as too narrow.", "r²SCAN+U can choose the wrong magnetic order, or give one to a crystal that really has none."], "caution": "Some of these results are doubtful; see the notes after them.", "values": {"electron_mass_mₑ": 1.4, "electron_masses_by_direction_mₑ": {"in the ab plane": 1.0, "along c": 6.5}, "electron_density_of_states_mass_mₑ": 2.5, "effective_density_of_conduction_states_at_300_K_per_cm3": 9.8e+19, "conduction_bottom_at": "near k = (0.5, 0.5, 0.36)", "distance_to_the_next_conduction_band_of_its_spin_eV": 0.06, "hole_mass_mₑ": 3.3, "hole_masses_by_direction_mₑ": {"in the ab plane": 6.8, "along c": 1.6}, "hole_density_of_states_mass_mₑ": 7.4, "effective_density_of_valence_states_at_300_K_per_cm3": 5.1e+20, "valence_top_at": "near k = (0.35, 0.35, 0.5)", "distance_to_the_next_valence_band_of_its_spin_eV": 0.0}, "structure": {"origin_choice": 2, "cell": {"a": 5.78, "c": 9.48}, "sites": [["Mn", "4a", 0, 0.75, 0.125], ["Mn", "8d", 0, 0, 0.5], ["O", "16h", 0, 0.0277, 0.258]], "relaxed_in": "r²SCAN+U (U = 1.7 eV on Mn)", "starting_structure": "a measured one from the Crystallography Open Database"}, "ground_state": {"method": "r²SCAN+U", "program": "dft", "energy_above_hull_meV_per_atom": 0, "magnetic_order": "antiferromagnetic"}, "notes_on_the_results": {"notes": ["The valence band comes within 0.02 eV of its top at a point near k = (0.38, 0.34, 0.49) too.", "The gap of these bands, 1.44 eV, is well under HSE06's, 2.77, but HSE06 can overstate the gaps of such compounds, so either may be the nearer.", "The remaining notes are on the crystal's structure and ground state.", "In its magnetic order, a distortion strains the crystal by up to 0.4% and shifts atoms by up to 0.02 Å, which is averaged out in the structure that is given."], "on_the_method": {"known_error": "We have no test on magnets or on bands as narrow as its holes', whose masses depend strongly on the functional and the U, and whose real carriers often hop as small polarons."}}, "run_times": {"this_property": ["r²SCAN+U single point with band energies, 6 runs (14 atoms, 245 k-points, spin-polarised): from 27 s (bands at 2 k-points) to 72 s (bands at 320 k-points) on 16 vCPUs (AMD EPYC), summing to 5.0 min.", "BoltzTraP2, band interpolation and Boltzmann transport (14 atoms, 8 bands, 602 irreducible k-points): 10 s on 4 vCPUs (Intel Xeon).", "Together these used 81 vCPU-minutes."]}}